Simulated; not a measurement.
{"material": "amorphous Si₄₄H₃₃N₂₃ at 2.417 g/cm³", "nominal_atomic_percent": {"H": 33.0, "N": 23.0, "Si": 44.0}, "how_its_cells_were_made": "Learned potentials (NEPs) cooled 6 melts of about 130 atoms (starting temperature 2900 to 3300 K) at 7.3 to 110 K/ps, at the stated density. Of several coolings of each, the amorphous one of lowest energy was annealed by the learned potential PET-MAD. The amorphous ones were 5 from NEP89 and 1 from the NEP fitted to PBEsol. VASP, in r²SCAN+rVV10 without spin, then relaxed each glass's atoms at 0 K. Springs hindered gas molecules from forming while it was hot. The density is an input. So fast a quench leaves far more dangling bonds than a real film has, and the composition may really crystallise or unmix.", "cell": "Number 3 of 6. One cell's values scatter about the glass's.", "atoms_in_the_cell": {"H": 44, "N": 30, "Si": 58}, "structure": {"method": "A learned potential's quench, last relaxed in r²SCAN+rVV10 by our DFT code.", "cubic_cell_side_angstrom": 11.288, "positions_angstrom": {"H": [[2.19, 10.46, 6.55], [11.14, 6.67, 1.31], [8.3, 7.09, 6.25], [8.99, 9.63, 2.65], [9.44, 8.84, 4.74], [2.44, 9.09, 2.4], [4.23, 1.99, 7.26], [10.46, 2.04, 5.58], [3.32, 10.19, 8.58], [5.12, 7.76, 6.26], [3.18, 8.2, 7.63], [6.55, 0.16, 6.39], [1.02, 1.71, 6.26], [1.5, 8.57, 8.28], [8.42, 0.79, 5.42], [8.64, 11.09, 9.88], [8.16, 7.29, 4.15], [7.27, 10.49, 2.54], [1.88, 8.39, 5.56], [3.19, 3.36, 10.49], [10.97, 6.35, 5.4], [3.24, 0.88, 2.65], [7.82, 8.54, 1.96], [1.04, 3.2, 10.26], [4.7, 5.33, 7.41], [0.37, 8.91, 4.45], [9.02, 2.79, 3.31], [3.62, 0.04, 10.71], [0.11, 2.57, 8.12], [1.62, 7.39, 0.87], [10.99, 8.29, 6.69], [3.69, 8.75, 10.56], [10.39, 7.49, 3.46], [3.24, 2.07, 0.57], [5.14, 9.02, 1.06], [3.95, 0.24, 5.19], [8.76, 7.21, 9.22], [2.23, 7.0, 3.37], [4.54, 10.27, 6.92], [9.69, 9.68, 10.65], [4.38, 7.2, 9.06], [4.39, 1.55, 9.5], [6.52, 7.78, 7.67], [4.15, 5.21, 9.39]], "N": [[10.74, 10.1, 8.54], [1.5, 11.25, 4.12], [11.18, 4.99, 3.24], [10.14, 5.35, 10.52], [5.06, 0.23, 1.07], [1.32, 2.63, 3.31], [0.09, 5.45, 8.08], [1.47, 10.12, 10.39], [6.76, 9.19, 4.82], [0.79, 4.01, 5.73], [2.09, 4.92, 1.7], [4.43, 7.83, 5.51], [2.38, 3.8, 8.06], [11.22, 7.75, 10.14], [2.56, 5.97, 6.39], [11.02, 3.17, 1.06], [5.78, 7.22, 3.05], [2.7, 9.76, 1.67], [10.89, 1.15, 10.25], [1.07, 0.63, 1.3], [4.83, 9.88, 3.4], [11.21, 9.36, 1.29], [1.8, 5.63, 10.26], [9.72, 0.49, 1.43], [8.54, 9.19, 7.04], [4.07, 6.61, 0.49], [2.12, 1.19, 8.83], [10.61, 10.75, 5.87], [9.43, 1.12, 7.85], [2.03, 1.76, 6.08]], "Si": [[8.66, 5.75, 9.53], [10.89, 4.94, 4.91], [0.21, 6.07, 9.74], [10.24, 8.51, 0.09], [3.47, 4.95, 5.24], [6.73, 8.91, 10.5], [0.62, 9.1, 9.31], [6.41, 4.32, 1.95], [8.25, 2.67, 10.73], [2.36, 6.18, 0.51], [4.36, 2.6, 3.47], [2.52, 0.13, 5.48], [4.61, 1.97, 1.15], [6.41, 11.2, 11.22], [8.13, 7.76, 0.74], [2.83, 2.2, 7.64], [6.09, 3.41, 11.12], [7.66, 2.48, 2.75], [9.91, 0.15, 9.21], [7.2, 5.92, 6.11], [6.97, 2.94, 5.76], [2.11, 3.15, 4.82], [2.91, 5.67, 3.09], [5.31, 8.42, 4.18], [10.39, 6.35, 2.53], [6.99, 6.21, 3.82], [1.41, 4.89, 7.09], [4.38, 10.08, 1.76], [8.18, 8.52, 5.44], [6.05, 5.12, 8.0], [0.73, 2.09, 9.36], [4.7, 7.65, 10.45], [10.23, 9.51, 7.03], [10.95, 1.43, 0.69], [9.76, 4.68, 7.83], [8.35, 5.66, 1.71], [1.78, 1.04, 2.8], [7.18, 9.05, 8.16], [5.76, 1.07, 9.21], [2.9, 4.47, 9.58], [1.32, 10.24, 0.79], [8.13, 1.04, 1.0], [4.86, 6.16, 1.98], [6.64, 2.88, 8.0], [9.7, 0.9, 6.16], [6.42, 10.54, 3.76], [8.85, 4.35, 5.69], [5.81, 10.78, 7.49], [0.78, 3.89, 2.25], [2.92, 7.65, 6.3], [5.59, 4.35, 4.47], [6.23, 1.47, 4.24], [8.85, 2.65, 8.51], [9.71, 4.15, 0.38], [0.04, 10.35, 4.34], [2.71, 11.03, 9.61], [6.4, 5.61, 10.23], [10.2, 10.37, 2.32]]}}, "density": {"method": "It's an input.", "g_per_cm3": 2.42}, "pressure": {"method": "The static pressure at that density, in r²SCAN+rVV10 by our DFT code.", "known_error": "It was within 1.5 GPa of VASP's in 19 films. It depends on the quench, and isn't a prediction of a deposited film's stress.", "gpa": 5.1}, "thermal_conductivity": {"method": "Calculated by the harmonic theory of Allen and Feldman, in r²SCAN+rVV10 without spin, by our plane-wave PAW DFT code. That relaxed the cell's atoms again at its volume, to 0.003 eV/Å, and found its force constants by perturbation theory, at 500 eV and the k-point (¼, ¼, ¼). They were interpolated to 4×4×4 wavevectors. The long-ranged forces of the Born charges are left out in this cell, and the levels there are smeared by 0.05 eV. A mode's diffusivity sums its couplings to the others by the heat flux, and we gave that sum's delta function a Gaussian's standard deviation of 1.4 meV, which is four spacings of the lower half of the modes. The modes have Bose–Einstein statistics, and the structure is frozen at every temperature. Anharmonicity, the long free paths of sound waves, any electrons' heat and a film's interfaces are left out.", "known_error": "It failed its check, and can read far too low. For 17 films of silicon nitride, silicon and carbon at room temperature, it gave a median 0.7 of the measured value, and 0.4 to 1.0 for eight in ten. It told them apart no better than one constant does. Hydrogenated silicon came out at a third of the measured value, and a bulk diamond-like carbon at under a tenth. Three carbon films read 0.8 to 1.5 at room temperature, and 0.4 to 0.9 at 100 K.", "cautions": ["Some of these results are doubtful; see the notes after them."], "at_300_k_w_per_m_k": 0.735, "along_x_y_and_z_at_300_k_w_per_m_k": [0.704, 0.666, 0.835], "by_temperature_w_per_m_k": {"100 K": 0.379, "150 K": 0.524, "200 K": 0.621, "250 K": 0.687, "300 K": 0.735, "400 K": 0.797, "500 K": 0.834, "600 K": 0.856}, "notes_on_the_results": {"cautions": ["In this cell, halving or doubling the Gaussian changes the value at 100 K by 10%.", "Its response to a field was very uneven, or off by over 10% by the program's estimate, so it was run again without the field."]}}, "run_times": ["r²SCAN+rVV10 relaxation, perturbation theory with a field and Allen–Feldman sums in our DFT code (132 atoms): 807 s on 16 vCPUs (AMD EPYC).", "r²SCAN+rVV10 relaxation, perturbation theory and Allen–Feldman sums in our DFT code (132 atoms): 912 s on 16 vCPUs (AMD EPYC)."]}